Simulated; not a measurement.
{"formula": "Ba2InMoO6", "space_group": "R-3m", "property": "magnetic ordering temperature, exchange couplings and magnons", "method": {"name": "r²SCAN+U (U = 2.7 eV on Mo) fit to collinear orders' energies, with a classical Monte Carlo", "program": "The DFT code and UppASD 6.0.2", "known_error": "On oxides and fluorides with a U it was mostly too low, and came within a quarter of the measured ordering temperature for 7 of 9 in our first test but only 1 of 11 in a second, where it gave 0.1 to 2 times the measured one, and it was far too high for a ferromagnetic iodide."}, "notes": ["The couplings are from the energies of collinear orders, with the relaxed crystal held. 11 runs were made, in cells of up to 40 atoms. The k-meshes have 16 to 32 points.", "The Curie–Weiss temperature is much rougher than an ordering temperature, and can have the wrong sign where couplings compete.", "A coupling's neighbours are the number of such pairs that an atom of its first site has, on average.", "With the same couplings, quantum spins S would have mean-field and Curie–Weiss temperatures (S + 1)/S times as large as these classical ones.", "With a U the couplings and magnons may still be too strong. Classical spins order too low, which can hide that in the temperature.", "An element's sites are numbered as they come in the structure.", "The remaining notes are on the crystal's structure and ground state.", "The gap in r²SCAN+U may be too narrow, but a U on Mo or W can also open a gap in a crystal that is really a metal.", "r²SCAN+U can choose the wrong magnetic order, or give one to a crystal that really has none.", "A U can give moments to a compound with one d electron that really has none, as it does the metal SrVO₃, and VO₂, whose ions really pair."], "values": {"curie_temperature_K": 12, "mean_field_temperature_K": 16, "curie_weiss_temperature_K": 15, "model_keeps_the_order": true, "magnon_bandwidth_meV": 15, "spin_wave_stiffness_meV_Å2": 40, "exchange_stiffness_pJ_per_m": 0.11, "mean_spins_with_what_they_induce_μB": {"Mo1": 1.0, "Mo2": 1.0}, "chief_couplings": [{"pair": "Mo1–Mo1", "distance_Å": 5.95, "neighbours": 6, "J_meV": -0.04}, {"pair": "Mo2–Mo2", "distance_Å": 5.95, "neighbours": 6, "J_meV": 0.15}, {"pair": "Mo1–Mo2", "distance_Å": 5.96, "neighbours": 6, "J_meV": 0.61}]}, "structure": {"cell": {"a": 5.946, "c": 29.203}, "sites": [["Ba", "6c", 0, 0, 0.1303], ["Ba", "6c", 0, 0, 0.2816], ["In", "6c", 0, 0, 0.4054], ["Mo", "3a", 0, 0, 0], ["Mo", "3b", 0, 0, 0.5], ["O", "18h", 0.1551, 0.8449, 0.4597], ["O", "18h", 0.1566, 0.8434, 0.0382]], "relaxed_in": "r²SCAN+U (U = 2.7 eV on Mo)", "starting_structure": "a calculated one from the Alexandria database"}, "ground_state": {"method": "r²SCAN+U", "program": "dft", "energy_above_hull_meV_per_atom": 73, "magnetic_order": "ferromagnetic"}, "notes_on_the_results": {"notes": ["They are fitted to E = −Σ J e·e over pairs of unit vectors, so a positive J favours parallel spins. There are 4 couplings, out to 8.4 Å, which take in those of longer bonds. Of the couplings, 1 is too small to tell from none, and taken as none. The fit misses the energies by 0.03 meV per spin, where those energies span 3.7 meV per spin.", "All of one atom's couplings add up to: Mo1 +3.41, Mo2 +4.57 meV.", "In the model this order is stable against every small turn, so no spiral, canting or other order lies lower.", "The magnons are from linear spin-wave theory without anisotropy. Their stiffness is the geometric mean of three principal values that run from 27 to 87 meV Å²."]}, "run_times": {"this_property": ["r²SCAN+U single point, 4 runs (spin-polarised): from 26 s (20 atoms, 32 k-points) to 44 s (40 atoms, 16 k-points) on 4 vCPUs (Intel Xeon), summing to 2.3 min.", "r²SCAN+U single point, 7 runs (40 atoms, 16 k-points, spin-polarised): 10 to 51 s each on 16 vCPUs, summing to 3.0 min.", "UppASD, classical Heisenberg Monte Carlo temperature scan with the model's ground state and spin waves (2 spins and 12 couplings per cell, supercells of some thousands of spins): 30 s on 16 vCPUs (AMD EPYC).", "Together these used 65 vCPU-minutes."]}}